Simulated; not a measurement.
{"formula": "Sr3Bi2Te2S4", "space_group": "R-3m", "property": "lattice thermal conductivity", "of": {"temperature_K": 600}, "method": {"name": "the phonons' Boltzmann equation with three-phonon, four-phonon and isotope scattering, and wave-like tunnelling between branches, on forces from r²SCAN+rVV10", "program": "The DFT code, phono3py 4.13 and FourPhonon 1.3, with our own scripts for the force constants", "known_error": "In our test of r²SCAN+rVV10 near 300 K on 14 crystals of layers or chains, and none of molecules, it was typically a factor of 1.4 from the measured value, and mostly too high."}, "notes": ["The crystal is taken as perfectly ordered, and any mixing of its elements on one kind of site, as in a solid solution, would usually lower the conductivity, and greatly if their masses differ widely.", "The conductivity is a mean over directions, for the perfect lattice as it is at 0 K, whether or not that survives to this temperature.", "The force constants were fitted to the forces in 92 randomly displaced supercells, with Born charges found by perturbation theory with r²SCAN.", "The strongest bonds set the cubic forces' share, which says little of a loosely held atom.", "The carriers' medians are weighted by the heat that each mode carries, and that of the free path needn't be the product of the other two. These medians follow whichever modes still carry the heat, so more scattering can raise them.", "Branches are counted from the lowest at each wavevector.", "The phonons' mesh has 729 wavevectors, and a listed mode's share of the heat is that of all its equivalent wavevectors together. The modes nearest Γ also stand for the longer waves that the mesh misses, so their shares, and those of the lowest frequencies, depend on the mesh. The four-phonon rates are sampled at random, so the lifetime and share of a mode that is scattered mostly that way can be far off.", "Tunnelling between branches is in the conductivity, and is left out of the shares of the heat and of the medians.", "An element's sites are numbered in the order in which the structure lists them.", "Wavevectors q are in the reciprocal axes of the conventional cell.", "The vibrations are calculated without spin–orbit coupling, which can shift them with such heavy atoms.", "The remaining notes are on the crystal's structure and ground state.", "The ground state's two gaps alone don't show whether spin–orbit coupling has inverted the bands.", "Without spin–orbit coupling, the gap in r²SCAN+rVV10 of a compound of Pb, Bi or Po can be far wider than the real one, as it is in PbTe and Bi₂Te₃.", "With spin–orbit coupling a gap in r²SCAN+rVV10 is usually too narrow, unless the bands are inverted, so it needn't be nearer the real one than the gap without."], "caution": "Some of these results are doubtful; see the notes after them.", "structure": {"cell": {"a": 4.261, "c": 61.865}, "sites": [["Sr", "3a", 0, 0, 0], ["Sr", "6c", 0, 0, 0.2773], ["Bi", "6c", 0, 0, 0.4458], ["Te", "6c", 0, 0, 0.1923], ["S", "6c", 0, 0, 0.0835], ["S", "6c", 0, 0, 0.3614]], "relaxed_in": "r²SCAN+rVV10", "starting_structure": "a calculated one, made by putting other elements into a structure from the Materials Project or the Crystallography Open Database and relaxing it with the learned potential PET-OMat"}, "values": {"conductivity_W_per_m_K": 1.2, "conductivity_by_axis_W_per_m_K": {"a": 1.5, "b": 1.5, "c": null}, "isotopically_pure_conductivity_W_per_m_K": 1.2, "conductivity_in_100_nm_grains_W_per_m_K": 0.97, "frequency_below_which_heat_is_carried_in_100_nm_grains_cm-1": {"50%": 42, "90%": 120}, "percent_of_heat_by_the_lowest_three_branches_in_100_nm_grains": 35, "lattice_thermal_diffusivity_mm2_per_s": 0.85, "isochoric_heat_capacity_MJ_per_m3_K": 1.39, "heat_carriers": {"median_free_path_nm": 12, "median_speed_km_per_s": 1.6, "median_lifetime_ps": 8.5, "percent_of_heat_capacity_that_carries_half_the_heat": 1.5}, "frequency_below_which_heat_is_carried_cm-1": {"50%": 36, "90%": 111}, "percent_of_heat_by_frequency_cm-1": {"0 to 20": 12, "20 to 40": 44, "40 to 60": 17, "60 to 80": 9, "80 to 100": 5, "100 to 120": 4, "120 to 140": 2, "140 to 160": 3, "over 160": 3}, "percent_of_heat_by_branch": {"1": 19, "2": 9, "3": 14, "4": 8, "5": 9, "6": 16, "7 to 33": 26}, "modes_that_carry_the_most_heat": [{"branch": 3, "at": "q = (0, 0, 1/3)", "equivalent_wavevectors": 2, "frequency_cm-1": 5, "speed_km_per_s": 2.9, "lifetime_ps": 850, "percent_of_heat": 5.9}, {"branch": 6, "at": "q = (1/9, 0, 1/3)", "equivalent_wavevectors": 6, "frequency_cm-1": 36, "speed_km_per_s": 2.8, "lifetime_ps": 15, "percent_of_heat": 2.9}, {"branch": 1, "at": "q = (0, 1/9, 1/3)", "equivalent_wavevectors": 6, "frequency_cm-1": 20, "speed_km_per_s": 2.3, "lifetime_ps": 18, "percent_of_heat": 2.5}, {"branch": 1, "at": "q = (0, 1/9, 2/3)", "equivalent_wavevectors": 6, "frequency_cm-1": 20, "speed_km_per_s": 2.2, "lifetime_ps": 24, "percent_of_heat": 2.5}, {"branch": 6, "at": "q = (1/9, 0, 0)", "equivalent_wavevectors": 6, "frequency_cm-1": 36, "speed_km_per_s": 2.8, "lifetime_ps": 11, "percent_of_heat": 2.3}, {"branch": 1, "at": "q = (1/9, 0, 0)", "equivalent_wavevectors": 6, "frequency_cm-1": 21, "speed_km_per_s": 2.4, "lifetime_ps": 14, "percent_of_heat": 2.2}, {"branch": 1, "at": "q = (0, 1/9, 1)", "equivalent_wavevectors": 6, "frequency_cm-1": 20, "speed_km_per_s": 2.0, "lifetime_ps": 28, "percent_of_heat": 2.0}, {"branch": 6, "at": "q = (1/9, 0, 2/3)", "equivalent_wavevectors": 6, "frequency_cm-1": 36, "speed_km_per_s": 2.2, "lifetime_ps": 16, "percent_of_heat": 1.7}], "heat_capacity_weighted_anharmonic_linewidth_percent_of_frequency": 4.4, "that_linewidth_without_four_phonon_scattering_percent": 2.7, "cubic_forces_at_classical_thermal_displacements_percent_of_harmonic": 28, "four_phonon_percent_of_heat_carrying_phonons_scattering": 17, "tunnelling_percent_of_conductivity": 16}, "ground_state": {"method": "r²SCAN+rVV10", "program": "dft", "energy_above_hull_meV_per_atom": 12, "magnetic_order": "none"}, "notes_on_the_results": {"notes": ["The lowest value by direction isn't settled, since much of it is tunnelling between modes, which this method overestimates across weakly bound layers or chains. So only the highest counts as a value.", "The conductivity would be 19% higher without four-phonon scattering, and 2% lower in the relaxation-time approximation.", "Our own correction for the longest sound waves, which phono3py's mesh samples poorly, has taken 12% off the conductivity.", "The grains' walls are taken to scatter every phonon. The conductivity in grains includes 0.17 W/(m K) of tunnelling, which was calculated again with the walls' scattering added to the modes' widths.", "Tunnelling isn't calculated again for the mean values without four-phonon scattering and with one isotope of each element, but is held at 0.19 W/(m K).", "By the fitted force constants, the lowest optical mode at Γ is 22 cm⁻¹, moving the atoms mostly perpendicular to c, with 66% of its kinetic energy on Bi and 28% on Te; and the lowest mode of the waves that double the cell, at q = (0, 0, 3/2), is 11 cm⁻¹, moving the atoms mostly perpendicular to c, with 40% of its kinetic energy on Bi, 26% on Sr (17% on Sr2), 21% on Te and 12% on S. Under 40 cm⁻¹ the fit can be off by tens of cm⁻¹, and can hide a weak instability. A mode can be low because its atoms are heavy, so these shares needn't show which atom is held most loosely.", "At 600 K its phonons are strongly damped. Heat then also shifts their frequencies, which is left out, and can change the value by a third or more.", "A separate calculation of its harmonic spectrum, by frozen waves, found no imaginary mode at its own wavevectors."]}, "run_times": {"this_property": ["Drawing of randomly displaced supercells: 1 s on 4 vCPUs (AMD EPYC).", "r²SCAN+rVV10 single point, 96 runs: from 7 s (44 atoms, 4 k-points) to 50 s (55 atoms, 24 k-points) on 16 vCPUs, summing to 22 min.", "r²SCAN DFPT permittivity and Born charges with their ground state (11 atoms, 100 k-points, further k-points of its own for the field's response): 41 s on 16 vCPUs (AMD EPYC).", "phono3py and FourPhonon, phonon Boltzmann transport with three-phonon scattering and randomly sampled four-phonon processes, after a fit of force constants to given forces (11 atoms, 729 three-phonon q-points): 3.2 min on 16 vCPUs (AMD EPYC).", "Together these used 6.8 vCPU-hours."]}}